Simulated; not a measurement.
{"formula": "Y4UAs5", "space_group": "I4/m", "property": "magnetic ground state among collinear orders", "method": {"name": "r²SCAN", "program": "dft", "known_error": "On compounds of Ce, Yb and the actinides in our tests, it told rightly whether a magnet has a net moment or is an antiferromagnet in 29 of 41, and gave moments to 30 of 43 that have no magnetic order. Its competing phases and elements may have used any of our builds. Put on one zero, their energies agreed within 0.13 meV per atom in nine of ten, but about one magnetic run in fifty ended in another state."}, "notes": ["The moments are spins alone, and a site's is that within a sphere whose radius is about 0.4 of its atom's shortest bond.", "A label such as As1 counts that element's sites, in the structure's order.", "The values with spin–orbit coupling rest on a further run, with no atom moved and the spins started along c. All the others leave it out. A small change in an actinide's spin doesn't show that the coupling matters little.", "The polarisation is averaged over about 0.1 eV.", "A partly filled 5f shell has several states in r²SCAN, and a calculation can end in one that is up to 0.1 eV per atom above the lowest, with another gap and another ranking of the magnetic orders. In our tests, r²SCAN's volumes for metals with moments on uranium ran from 4% too small to 7% too large.", "The moments on uranium are the spins alone, without the orbital moment, which opposes the spin and is usually as large or larger. The real moments on uranium, and their order, may be quite different, and in many such metals they vanish.", "The fillings of the 5f orbitals in these states weren't compared, so some of the difference between them may not be a coupling of the spins.", "DFT can miss strong correlation in the 5f bands of uranium, so the real states at the Fermi level may be quite different.", "r²SCAN can give a metal moments that are too large, or that the real one lacks, and can choose the wrong order."], "caution": "Some of these results are doubtful; see the notes after them.", "structure": {"cell": {"a": 9.227, "c": 5.836}, "sites": [["Y", "8h", 0.1994, 0.3999, 0], ["U", "2a", 0, 0, 0], ["As", "2b", 0, 0, 0.5], ["As", "8h", 0.0992, 0.7007, 0]], "relaxed_in": "r²SCAN", "starting_structure": "a calculated one from the Alexandria database"}, "values": {"magnetic_order": "ferromagnetic", "kind_of_order_is_decided_in_this_method": true, "net_moment_μB_per_formula_unit": 2.56, "magnetisation_T": 0.12, "site_moments_μB": {"U": 2.28, "As1": -0.05}, "spin_polarisation_at_fermi_level_percent": 54, "with_spin_orbit": {"sizes_of_spin_moments_μB": {"U": 2.02}, "net_spin_moment_μB_per_formula_unit": 2.34}, "without_it_on_the_same_k_points": {"sizes_of_spin_moments_μB": {"U": 2.3}, "net_spin_moment_μB_per_formula_unit": 2.61}, "list_of_orders": [{"order": "spins opposed in none of the U–U pairs at 5.84 Å and half at 7.15 Å", "energy_meV_per_magnetic_atom": -21}, {"order": "spins opposed in all of the U–U pairs at 5.84 Å and half at 7.15 Å", "energy_meV_per_magnetic_atom": -6.7}, {"order": "parallel spins", "energy_meV_per_magnetic_atom": 0}, {"order": "spins opposed in none of the U–U pairs at 5.84 Å and all at 7.15 Å", "energy_meV_per_magnetic_atom": 43}]}, "ground_state": {"method": "r²SCAN", "program": "dft", "energy_above_hull_meV_per_atom": 6}, "notes_on_the_results": {"notes": ["By their coarse meshes of k-points, the list's energies can be several meV off.", "This is the lowest state found from five collinear starts. The list's distances and energies, per U, are from rougher runs with fewer k-points, on the structure relaxed from parallel spins. With the two compared states relaxed and with the full k-points, the best other state lies 33 meV per U higher. The list leaves out the state without moments, which lies at +1199.", "The list's differences are far larger than the final runs', so its states probably have other fillings of the orbitals, and those differences aren't couplings of the spins.", "Spin–orbit coupling takes the ground state's density of states at the Fermi level from 0.28 to 0.39 per eV per atom."]}}